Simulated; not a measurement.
{"formula": "Ca5Ag2Zn", "space_group": "I4/mcm", "property": "orbital make-up of the electronic states", "method": {"name": "r²SCAN, with Löwdin's projections of the states", "program": "our DFT code", "known_error": "In our tests on 61 crystals, our DFT code and VASP agreed within 0.05 eV on a centre and 1 point on a share nine times in ten, but another choice of orbitals often changes a share by 10 to 60% of itself, and typically moves a centre by 0.1 eV, or by 0.3 for an early metal's d and 0.7 for a metal's p."}, "notes": ["Our DFT code projects the states on free atoms' orbitals, made orthogonal by Löwdin's method, and our own script averages over energy, so counts and shares are approximate.", "A shell's centre is the mean energy of the middle 80% of its filled states, over all its element's atoms, and its marks are the means around their 10% and 90% points. Its count includes its share of the bonds, so a formally empty shell has one too.", "In our tests against measurement (in arXiv:1505.05245 and arXiv:2007.11150), r²SCAN put the d states of Zn and Cd 1.6 to 3.2 eV too high.", "Energies are from the Fermi level, and states are counted down to −12 eV, or −17 for Zn 3d. A shell may have gaps between its marks, so its centre is a mean and needn't be a level. Weight in a distant band can pull a mark far out, and the centre too.", "Densities of states are of both spins, and are converged to about 5%, except beside narrow peaks and in dips. Those at the Fermi level are averaged over about 0.1 eV, so beside a steep edge they take in its tail.", "The empty d shell of Ca is projected on for the shares, and not for the counts.", "The d shell of Ca is wide enough to take in part of the neighbours' states, so its weight at the Fermi level can be too high."], "caution": "Some of these results are doubtful; see the notes after them.", "structure": {"cell": {"a": 8, "c": 14.774}, "sites": [["Ca", "4c", 0, 0, 0], ["Ca", "16l", 0.1688, 0.6688, 0.1453], ["Ag", "8h", 0.3755, 0.8755, 0], ["Zn", "4a", 0, 0, 0.25]], "relaxed_in": "r²SCAN", "starting_structure": "a calculated one from the Alexandria database"}, "values": {"filled_shells": {"Ag 4d": {"electrons_per_atom": 9.9, "centre_eV": -5.19, "lower_mark_eV": -5.6, "upper_mark_eV": -4.8}, "Zn 3d": {"electrons_per_atom": 10.0, "centre_eV": -7.05, "lower_mark_eV": -7.1, "upper_mark_eV": -7.0}}, "states_at_the_fermi_level_per_eV_per_atom": 0.67, "mean_states_per_eV_per_atom_in_ranges_from_the_fermi_level": {"−1.5 to 0 eV": 0.51, "−0.3 to 0 eV": 0.65, "0 to 0.3 eV": 0.64, "0 to 1.5 eV": 0.86}, "shares_at_the_fermi_level_percent": {"Ca 3d": 56, "Ag 4d": 1, "the rest": 43}, "states_at_the_fermi_level_per_eV_per_atom_of_its_element": {"Ca 3d": 0.6, "Ag 4d": 0.026, "Zn 3d": 0.005}}, "ground_state": {"method": "r²SCAN", "program": "our DFT code", "energy_above_hull_meV_per_atom": 0, "magnetic_order": "none"}, "notes_on_the_results": {"notes": ["Within 1.5 eV of the Fermi level the density of states, per eV and atom and averaged over about 0.1 eV, is highest (1.43) at +1.10 eV. It stays above half of that from +0.33 to +1.28 eV. Within 1.5 eV of the Fermi level it is lowest (0.32) at the lower end of that range.", "The rest of the states lies in shells that aren't named, such as most elements' outer s, or in no orbital, as between the atoms. At the Fermi level it is so large that the named shells are a poor description. Most metals' empty p shells aren't projected on, so their neighbours' counts and shares take in part of that weight."]}, "run_times": {"this_property": ["Our DFT code, r²SCAN single point with density of states, 2 runs (16 atoms, 5×5×5 k-mesh, 10×10×10 k-mesh for the density of states): 63 to 67 s each on 16 vCPUs (Intel Xeon).", "Of these, the runs added for the analysis of the shells (methods run: r²SCAN) used 17 vCPU-minutes.", "Of these, the runs added for the analysis of the Fermi level (methods run: r²SCAN) used 18 vCPU-minutes.", "A calculation may also rest on runs that weren't added for it."]}}